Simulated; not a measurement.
{"formula": "Be4Si2O7(OH)2", "space_group": "Cmc2_1", "property": "the elastic constants, and the bulk, shear and Young's moduli", "method": {"name": "small strains, starting from the crystal as relaxed in optB86b-vdW", "program": "VASP 6.6.1", "run_in": "optB86b-vdW", "as_run": ["VASP strained the relaxed crystal, in optB86b-vdW."], "in_general": "The cell is strained slightly along each independent direction, its atoms are relaxed, and the elastic constants are read from the stresses, in the ground state's own method and magnetic order. The moduli are Hill's means for a dense polycrystal at 0 K. They say how a perfect crystal gives at first, and nothing of when it yields or breaks. Our DFT code, VASP or ABINIT gives the forces and stresses, and our own scripts fit the constants to them. Outside our DFT code they also relax the atoms, and they correct VASP's stress for its cutoff."}, "notes": ["VASP strained the relaxed crystal, in optB86b-vdW."], "structure": {"cell": {"a": 8.72, "b": 15.175, "c": 4.578}, "sites": [["Be", "8b", 0.1708, 0.054, 0], ["Be", "8b", 0.1723, 0.2787, 0.4953], ["H", "4a", 0, 0.1367, 0.7837], ["H", "4a", 0, 0.1967, 0.2723], ["Si", "8b", 0.1739, 0.3868, 0.9967], ["O", "4a", 0, 0.0936, 0.943], ["O", "4a", 0, 0.2396, 0.4329], ["O", "4a", 0, 0.4202, 0.9281], ["O", "8b", 0.2029, 0.2897, 0.8467], ["O", "8b", 0.2043, 0.0432, 0.3515], ["O", "8b", 0.2059, 0.3762, 0.3478]], "relaxed_in": "optB86b-vdW", "starting_structure": "a measured one from the Crystallography Open Database"}, "values": {"bulk_modulus_in_GPa": 72, "shear_modulus_in_GPa": 75, "Young's_modulus_in_GPa": 167}, "notes_on_the_results": {"notes": ["Elastic constants in GPa (atoms relaxed under strains of about 1%, x along a and y in the plane of a and b): C₁₁ = 205, C₁₂ = 8.0, C₁₃ = 22.8, C₂₂ = 143, C₂₃ = 12.5, C₃₃ = 225, C₄₄ = 91.4, C₅₅ = 56.2, C₆₆ = 61.0.", "A polycrystal, by Hill's mean: bulk modulus 71.6 GPa, shear modulus 75.0 GPa, Young's modulus 167 GPa, Poisson's ratio 0.11."]}, "run_times": {"this_calculation": ["The learned potential PET-OMat, finite-difference Hessian to precondition DFT's relaxation, 7 runs (34 atoms): 14 to 23 s each on 4 vCPUs (AMD EPYC), summing to 2.4 min.", "VASP, optB86b-vdW relaxation in a fixed cell for the elastic constants, 7 runs (34 atoms, 64 k-points): from 3.1 min (2 steps) to 7.0 min (4 steps) on 32 vCPUs, summing to 37 min.", "Together these used 20 vCPU-hours."]}}